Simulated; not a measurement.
{"formula": "NaSi6", "space_group": "Cmcm", "property": "electric field gradients and quadrupole couplings", "method": {"name": "r²SCAN", "program": "dft", "known_error": "In our tests on 74 crystals, 83 quadrupole couplings of various elements lay typically 10% from the measured ones, and within 25% four times in five, though small ones can be far off."}, "notes": ["The gradients are for atoms at rest. Vzz is the tensor's principal value of largest size. A coupling is the size of eQVzz/h, for the isotope's tabulated quadrupole moment Q (Stone, IAEA, INDC(NDS)-0833, 2021). A site's number counts its element's sites in the structure's order."], "caution": "Some of these results are doubtful; see the notes after them.", "structure": {"cell": {"a": 4.085, "b": 10.589, "c": 12.324}, "sites": [["Na", "4c", 0, 0.2126, 0.25], ["Si", "8f", 0, 0.067, 0.6541], ["Si", "8f", 0, 0.2557, 0.5493], ["Si", "8f", 0, 0.473, 0.5942]], "relaxed_in": "r²SCAN", "starting_structure": "a calculated one from the Materials Project"}, "values": {"sites": {"Na": {"Vzz_1e21_V_per_m2": -0.05, "asymmetry": 0.42, "Vzz_axis": "along c", "isotope": "23Na", "quadrupole_coupling_size_MHz": 0.133, "highest_NQR_line_MHz": 0.069}, "Si1": {"Vzz_1e21_V_per_m2": -0.82, "asymmetry": 0.05}, "Si2": {"Vzz_1e21_V_per_m2": 0.68, "asymmetry": 0.18}, "Si3": {"Vzz_1e21_V_per_m2": -0.95, "asymmetry": 0.05}}}, "ground_state": {"method": "r²SCAN", "program": "dft", "energy_above_hull_meV_per_atom": 63, "magnetic_order": "none"}, "notes_on_the_results": {"notes": ["At Na, a coarser mesh of k-points changes the gradient by 18%.", "At Si1, Si2 and Si3, a coarser mesh of k-points may change the gradient by up to a quarter, or by 0.04 × 10²¹ V/m² where it is small."]}, "run_times": {"this_property": ["r²SCAN single point with electric field gradients, 2 runs (14 atoms): 5 s (324 k-points) and 8 s (768 k-points) on 16 vCPUs (AMD EPYC)."]}}